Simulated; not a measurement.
{"formula": "Rb2H(BH4)", "space_group": "Imm2", "property": "spin–orbit splittings at the band edges", "method": {"name": "r²SCAN with spin–orbit coupling", "program": "dft", "known_error": "In our tests on 11 semiconductors with no atom heavier than tellurium, r²SCAN's split-off energies were typically 5% under the measured ones (in Carrier and Wei, arXiv:cond-mat/0403409), while its gaps are usually too narrow, and its spin splittings have had only one test against measurement (Sakano et al., arXiv:1205.3005)."}, "notes": ["The bands, and so the gap, were made self-consistent with spin–orbit coupling, with no atom moved.", "Coordinates of k are in the reciprocal axes of the conventional cell.", "The remaining notes are on the crystal's structure and ground state.", "The gap in r²SCAN is typically 20 to 30% too narrow, by our tests."], "values": {"r²SCAN_gap_without_the_coupling_eV": 4.25, "r²SCAN_gap_with_the_coupling_eV": 4.25, "valence_top_at": "near k = (0.52, 0.45, 0.01)", "conduction_bottom_at": "zone-boundary point k = (0, 0.5, 0.5)", "valence_spin_splitting_meV": 3, "valence_spin_splitting_coefficient_α_eV_Å": "under 0.05", "conduction_spin_splitting_meV": 0, "conduction_spin_splitting_coefficient_α_eV_Å": "under 0.05"}, "structure": {"cell": {"a": 5.073, "b": 8.016, "c": 6.33}, "sites": [["Rb", "4d", 0, 0.229, 0], ["B", "2a", 0, 0, 0.4353], ["H", "2b", 0, 0.5, 0.3698], ["H", "4c", 0.1965, 0, 0.322], ["H", "4d", 0, 0.1247, 0.5452]], "relaxed_in": "r²SCAN", "starting_structure": "a calculated one from the Alexandria database"}, "ground_state": {"method": "r²SCAN", "program": "dft", "energy_above_hull_meV_per_atom": 42, "magnetic_order": "none"}, "notes_on_the_results": {"notes": ["Without the coupling, neither edge is a threefold level that lies clear of the other bands, so no split-off energy is given.", "Spins at the valence edge: the band's two branches lie 2.9 meV apart. The edge lies 0.049 Å⁻¹ from the zone-boundary point k = (0.5, 0.5, 0), where time reversal makes them meet, and under 1 meV higher than the band there. Near that point they have no splitting that is linear in k, or one with a coefficient under 0.05 eV Å. The fit gives about 0.030, which is too small to be resolved here.", "Spins at the conduction edge: the band's two branches lie within 1 meV of each other. Near the zone-boundary point k = (0, 0.5, 0.5) they have no splitting that is linear in k, or one with a coefficient under 0.05 eV Å. The fit gives about 0.031, which is too small to be resolved here."]}, "run_times": {"this_property": ["r²SCAN+SOC single point with band energies (8 atoms, 72 k-points, with a search for the band edges over many further k-points): 10 s on 16 vCPUs (Intel Xeon)."]}}